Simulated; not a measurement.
{"formula": "K2Mn2O3", "space_group": "P2_1/c", "property": "band gap", "method": {"name": "HSE06, without phonons or spin–orbit coupling", "program": "dft", "known_error": "In our tests on 44 magnetic insulators of 3d metals, HSE06 missed the measured gap, mostly an edge of absorption, by 0.7 eV on average, and was usually too wide."}, "notes": ["Excitations within a partly filled d shell can absorb light far below this gap.", "Coordinates of k are in the reciprocal axes of the conventional cell.", "The remaining notes are on the crystal's structure and ground state.", "A non-collinear magnetic order, of which none was calculated, may be lower.", "r²SCAN+U can choose the wrong magnetic order, or give one to a crystal that really has none."], "caution": "The crystal's structure or ground state is in some doubt; see the notes after the results.", "values": {"band_gap_eV": 2.54, "gap_type": "indirect", "valence_top_at": "zone-boundary point k = (0.5, 0, 0)", "conduction_bottom_at": "Γ", "least_direct_gap_eV": 2.67, "least_direct_gap_at": "Γ", "sizes_of_the_largest_moments_within_atomic_spheres_μB": {"Mn": 3.93}}, "structure": {"cell": {"a": 5.944, "b": 6.486, "c": 6.3, "beta": 113.27}, "sites": [["K", "4e", 0.1871, 0.138, 0.4311], ["Mn", "4e", 0.3324, 0.615, 0.5664], ["O", "2a", 0, 0, 0], ["O", "4e", 0.4181, 0.6309, 0.2786]], "relaxed_in": "r²SCAN+U (U = 1.7 eV on Mn)", "starting_structure": "a calculated one from the Materials Project"}, "ground_state": {"method": "r²SCAN+U", "program": "dft", "energy_above_hull_meV_per_atom": 0, "band_gap_eV": 1.74, "magnetic_order": "antiferromagnetic"}, "notes_on_the_results": {"notes": ["The remaining notes are on the crystal's structure and ground state.", "Learned potentials relaxed some other structures of this formula and put them higher, and DFT didn't calculate them, so one may still be lower."]}, "run_times": {"this_property": ["HSE06 single point with band energies (14 atoms, 36 k-points, bands at 7 k-points, spin-polarised): 83 s on 16 vCPUs (AMD EPYC)."]}}